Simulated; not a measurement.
{"material": "amorphous Zr₀.₉Ti₀.₁O₂ on GaN", "family": "amorphous insulators on GaN and silicon carbide", "design": {"channel": "GaN", "host": "Zr", "guest": "Ti", "share": 0.1, "nitrogen": 0}, "what": "one cell of amorphous Zr₀.₉Ti₀.₁O₂", "formula": "Ti3Zr30O66", "method": "Quenched from the melt with the learned potential PET-MAD, which also gave the vibrations, and relaxed with its cell in r²SCAN (our DFT code). The gap with vibrations is from one snapshot, so its difference from the gap at rest is noisy. A gap is at Γ. It passes over one filled level for every 20 anions, and up to as many empty ones that are spread over fewer than ten atoms. The optical permittivity is from r²SCAN in VASP.", "check_against_measurements": {"summary": "Barriers for holes were compared with 18 photoemission values from three groups, mostly of simple oxides on GaN. A change of insulator within one group's values was 0.63 eV off, against 1.03 eV for predicting no change, but among the metal oxides alone it was hardly better than predicting no change. Barriers for electrons failed the same check (1.6 eV off, no better than no change), and oxynitrides, the interface's own dipole and the other properties are unchecked.", "properties": {"barrier for holes": {"bar": "missed, with an error in a change of 0.63 eV, where 0.5 was allowed and predicting no change gives 1.03", "least_change_taken_as_resolved": "0.65 eV"}}, "failed": {"barrier for electrons": "an error in a change of 1.63 eV, against a bar of 0.50 and 1.60 for predicting no change"}}, "known_limit": "Against 12 measured cases on GaN and SiC, ten of this method's conduction edges were within about 0.8 eV, as often high as low. MgO's was about 3 eV too low, and that of an oxide of Al and Ti 1.5 eV too high. So a change in the barrier for electrons between insulators was no better than predicting none.", "caveats": ["By our own rule, a cell is partly crystallised if its cations' strongest Bragg peak is over half a perfect crystal's. Glassy ones have 0.15 to 0.4 of it, and some lie between.", "The hybrid's gaps of these glasses can miss those of real films by about 2 eV either way. Silica's is 9.9 eV against a measured 8.9 (Afanas'ev and Stesmans, 2000), and MgO's barriers on GaN are 2.3 eV for holes and 0.1 for electrons, against a measured 1.2 and 2.8 (Supardan and colleagues, 2019)."], "quench_ps": 14.4, "partly_crystallised": false, "density_g_cm3": 5.126, "optical_permittivity_zz": 4.632, "gap_ev": {"r2scan": 3.912, "hse06": 5.16, "dielectric_dependent_pbe0": 5.593, "dielectric_dependent_pbe0_with_vibrations": 5.614}, "cations": {"Ti": {"anions_around": 6.0, "median_bond_angstrom": 1.964}, "Zr": {"anions_around": 6.567, "median_bond_angstrom": 2.127}}, "largest_force_left_ev_angstrom": 0.046, "structure_from_learned_potential": {"lattice_angstrom": [[10.852, 0.0, 0.0], [0.0, 10.852, 0.0], [0.0, 0.0, 10.852]], "sites_fractional": [["O", 0.0342, 0.0708, 0.9785], ["Zr", 0.0833, 0.5528, 0.8374], ["O", 0.905, 0.779, 0.4657], ["O", 0.8603, 0.379, 0.8064], ["Zr", 0.7821, 0.5458, 0.8793], ["Zr", 0.7264, 0.4081, 0.5668], ["O", 0.6457, 0.4496, 0.763], ["Zr", 0.0361, 0.8935, 0.3876], ["O", 0.691, 0.8114, 0.5761], ["O", 0.1884, 0.2798, 0.4732], ["Zr", 0.2159, 0.0308, 0.9745], ["O", 0.46, 0.854, 0.8337], ["O", 0.6958, 0.8898, 0.941], ["O", 0.3668, 0.1383, 0.9549], ["O", 0.5167, 0.0934, 0.2016], ["Zr", 0.3694, 0.8275, 0.4729], ["Zr", 0.4375, 0.2508, 0.0994], ["Zr", 0.5505, 0.7103, 0.2428], ["O", 0.6058, 0.535, 0.2813], ["Zr", 0.1798, 0.1583, 0.3404], ["O", 0.048, 0.0391, 0.2585], ["O", 0.3744, 0.7011, 0.3205], ["O", 0.1621, 0.4205, 0.9637], ["Ti", 0.0462, 0.426, 0.1058], ["O", 0.3298, 0.9852, 0.3611], ["O", 0.4618, 0.6414, 0.087], ["O", 0.6563, 0.689, 0.7853], ["O", 0.132, 0.0332, 0.4813], ["O", 0.3682, 0.4061, 0.1892], ["O", 0.1904, 0.9226, 0.8311], ["O", 0.7493, 0.7572, 0.254], ["O", 0.8317, 0.1363, 0.8377], ["Zr", 0.7349, 0.4158, 0.1864], ["O", 0.7177, 0.6449, 0.0313], ["O", 0.2763, 0.9114, 0.1009], ["O", 0.964, 0.2971, 0.0156], ["O", 0.5028, 0.244, 0.4454], ["O", 0.5262, 0.8663, 0.1181], ["O", 0.9454, 0.8024, 0.0088], ["Zr", 0.1879, 0.4418, 0.5644], ["Zr", 0.1802, 0.0445, 0.6632], ["Zr", 0.8828, 0.9384, 0.9139], ["Ti", 0.5717, 0.8655, 0.696], ["O", 0.0002, 0.1295, 0.6733], ["O", 0.6679, 0.0642, 0.4872], ["O", 0.3376, 0.1434, 0.6511], ["Zr", 0.8477, 0.7256, 0.6311], ["O", 0.2936, 0.1415, 0.1827], ["Zr", 0.1843, 0.6252, 0.3327], ["Zr", 0.9967, 0.2472, 0.8286], ["O", 0.7222, 0.2339, 0.6438], ["O", 0.647, 0.0128, 0.7205], ["O", 0.6086, 0.1754, 0.9971], ["O", 0.548, 0.8416, 0.3776], ["O", 0.7379, 0.3418, 0.397], ["O", 0.3528, 0.4217, 0.6893], ["O", 0.9033, 0.4974, 0.2046], ["Zr", 0.8238, 0.0643, 0.6339], ["Zr", 0.6915, 0.2683, 0.8525], ["O", 0.0784, 0.2851, 0.2217], ["O", 0.4752, 0.9491, 0.5857], ["O", 0.7976, 0.2367, 0.2036], ["Ti", 0.385, 0.9784, 0.2067], ["O", 0.41, 0.3775, 0.9538], ["O", 0.0831, 0.5384, 0.4529], ["O", 0.4252, 0.6171, 0.8601], ["O", 0.1869, 0.6223, 0.6909], ["Zr", 0.8957, 0.6875, 0.1412], ["Zr", 0.7361, 0.8846, 0.4007], ["O", 0.179, 0.1741, 0.8217], ["O", 0.0908, 0.392, 0.7257], ["O", 0.5726, 0.3126, 0.2224], ["O", 0.2573, 0.876, 0.626], ["O", 0.1676, 0.5446, 0.1623], ["Zr", 0.527, 0.1322, 0.6051], ["O", 0.0307, 0.7473, 0.2545], ["Zr", 0.9527, 0.1554, 0.1397], ["O", 0.713, 0.4012, 0.0005], ["Zr", 0.5605, 0.7407, 0.9519], ["O", 0.7216, 0.0102, 0.2629], ["O", 0.5601, 0.4841, 0.5291], ["O", 0.8859, 0.0006, 0.4674], ["O", 0.318, 0.4987, 0.4309], ["O", 0.8834, 0.9022, 0.7254], ["Zr", 0.343, 0.2693, 0.8078], ["Zr", 0.6511, 0.0127, 0.0806], ["Zr", 0.2906, 0.7581, 0.7745], ["Zr", 0.4943, 0.5457, 0.6991], ["O", 0.437, 0.7137, 0.6267], ["Zr", 0.6584, 0.1757, 0.333], ["O", 0.1846, 0.7869, 0.4293], ["O", 0.9567, 0.5481, 0.9937], ["O", 0.9221, 0.6433, 0.7858], ["O", 0.8317, 0.0317, 0.068], ["O", 0.8256, 0.5533, 0.5776], ["Zr", 0.4726, 0.4197, 0.3621], ["O", 0.5218, 0.2327, 0.7661], ["Zr", 0.3197, 0.5294, 0.0305], ["O", 0.2082, 0.6612, 0.9277]]}, "structure_after_r2scan": {"lattice_angstrom": [[10.879, 0.29, -0.139], [0.29, 10.802, 0.038], [-0.139, 0.038, 10.86]], "sites_fractional": [["O", 0.0395, 0.0471, 0.9864], ["Zr", 0.0884, 0.5551, 0.8389], ["O", 0.9022, 0.7846, 0.4689], ["O", 0.8477, 0.377, 0.777], ["Zr", 0.7835, 0.544, 0.8743], ["Zr", 0.7327, 0.4064, 0.5818], ["O", 0.6352, 0.451, 0.765], ["Zr", 0.0318, 0.8977, 0.3882], ["O", 0.681, 0.8065, 0.5666], ["O", 0.1683, 0.2785, 0.4786], ["Zr", 0.2215, 0.0247, 0.9766], ["O", 0.4604, 0.8546, 0.8282], ["O", 0.7003, 0.89, 0.9415], ["O", 0.3599, 0.1449, 0.9661], ["O", 0.5268, 0.096, 0.2062], ["Zr", 0.3704, 0.8263, 0.4732], ["Zr", 0.4401, 0.254, 0.1056], ["Zr", 0.5497, 0.7124, 0.2392], ["O", 0.6156, 0.5361, 0.2798], ["Zr", 0.1785, 0.1566, 0.3452], ["O", 0.0499, 0.0418, 0.2594], ["O", 0.3928, 0.6775, 0.3368], ["O", 0.1776, 0.4197, 0.9636], ["Ti", 0.0559, 0.4226, 0.1002], ["O", 0.3219, 0.9996, 0.3744], ["O", 0.4623, 0.6497, 0.0844], ["O", 0.6698, 0.6948, 0.7886], ["O", 0.1232, 0.0334, 0.4839], ["O", 0.3748, 0.4199, 0.1868], ["O", 0.1983, 0.92, 0.8317], ["O", 0.7447, 0.7565, 0.2576], ["O", 0.8304, 0.1351, 0.8382], ["Zr", 0.7359, 0.4207, 0.1733], ["O", 0.7177, 0.6321, 0.0358], ["O", 0.2947, 0.9236, 0.1177], ["O", 0.9788, 0.2896, 0.002], ["O", 0.5025, 0.252, 0.4436], ["O", 0.5392, 0.8646, 0.1091], ["O", 0.9387, 0.7866, 0.008], ["Zr", 0.1794, 0.4399, 0.5625], ["Zr", 0.1794, 0.0458, 0.6622], ["Zr", 0.885, 0.9331, 0.9163], ["Ti", 0.5724, 0.8661, 0.6954], ["O", 0.9934, 0.1272, 0.6706], ["O", 0.6599, 0.0605, 0.4869], ["O", 0.3295, 0.1471, 0.6545], ["Zr", 0.8438, 0.7223, 0.6293], ["O", 0.306, 0.157, 0.2025], ["Zr", 0.1905, 0.6211, 0.3322], ["Zr", 0.9898, 0.2486, 0.8165], ["O", 0.7033, 0.2271, 0.6492], ["O", 0.6433, 0.01, 0.7201], ["O", 0.6053, 0.1763, 0.9997], ["O", 0.527, 0.8674, 0.3522], ["O", 0.752, 0.3256, 0.4205], ["O", 0.3417, 0.4173, 0.6885], ["O", 0.9032, 0.4944, 0.1992], ["Zr", 0.8182, 0.0621, 0.6353], ["Zr", 0.6801, 0.2638, 0.8505], ["O", 0.08, 0.2849, 0.2144], ["O", 0.4705, 0.9503, 0.5841], ["O", 0.8058, 0.2435, 0.2047], ["Ti", 0.399, 0.99, 0.2294], ["O", 0.4172, 0.3785, 0.954], ["O", 0.0815, 0.5509, 0.4489], ["O", 0.4301, 0.6185, 0.8564], ["O", 0.1834, 0.6247, 0.6916], ["Zr", 0.8921, 0.6836, 0.1489], ["Zr", 0.7328, 0.8878, 0.4005], ["O", 0.1723, 0.1689, 0.8258], ["O", 0.0904, 0.3929, 0.7289], ["O", 0.5808, 0.3182, 0.2259], ["O", 0.2542, 0.8748, 0.6221], ["O", 0.1618, 0.5469, 0.16], ["Zr", 0.5185, 0.1366, 0.6018], ["O", 0.0226, 0.7521, 0.2577], ["Zr", 0.9556, 0.1544, 0.1316], ["O", 0.7225, 0.3943, 0.9898], ["Zr", 0.5657, 0.7451, 0.9511], ["O", 0.7347, 0.0134, 0.2633], ["O", 0.5627, 0.4845, 0.5299], ["O", 0.8794, 0.0053, 0.4672], ["O", 0.3105, 0.4852, 0.4334], ["O", 0.88, 0.8985, 0.7261], ["Zr", 0.3306, 0.2693, 0.8157], ["Zr", 0.6554, 0.0115, 0.0824], ["Zr", 0.2909, 0.7556, 0.7717], ["Zr", 0.4784, 0.5338, 0.6933], ["O", 0.4326, 0.7085, 0.6235], ["Zr", 0.6723, 0.182, 0.3385], ["O", 0.1933, 0.7902, 0.415], ["O", 0.958, 0.535, 0.9856], ["O", 0.922, 0.6359, 0.7823], ["O", 0.8334, 0.0341, 0.0655], ["O", 0.823, 0.5543, 0.5709], ["Zr", 0.4777, 0.4315, 0.3618], ["O", 0.5097, 0.2311, 0.7686], ["Zr", 0.3279, 0.5338, 0.028], ["O", 0.2099, 0.6648, 0.9273]]}, "run_times": ["r²SCAN and HSE06 on the channel's crystal in our DFT code (4 atoms): 11 s on 16 vCPUs (Intel Xeon).", "melt, quench and vibrations of the glass with PET-MAD, 6 runs (99 atoms): 1,673 to 2,534 s each on 4 vCPUs (AMD EPYC, Intel Xeon).", "r²SCAN relaxation of the glass in our DFT code, 6 runs (99 atoms): 88 to 442 s each on 16 vCPUs (AMD EPYC, Intel Xeon).", "levels of the glass in our DFT code, once with HSE06 and twice with dielectric-dependent PBE0, 6 runs (99 atoms): 208 to 513 s each on 16 vCPUs (AMD EPYC, Intel Xeon).", "melt and quench of the insulator on the channel with PET-MAD, 10 runs (282 atoms): 1,177 to 1,842 s each on 16 vCPUs (AMD EPYC).", "r²SCAN relaxation of the stack in our DFT code, 10 runs (372 atoms): 334 to 825 s each on 16 vCPUs (AMD EPYC, Intel Xeon)."]}